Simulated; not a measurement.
{"material": "Pm-3m TbMg(100) on I4₁md TaP(001)", "family": "joints between two conductors", "design": {"substrate": "TaP", "film": "TbMg", "fit": 1}, "method": "One abrupt interface between two stoichiometric slabs in vacuum, at 0 K, with the film strained to the substrate. Indices are on the axes of each space group's standard setting. Each crystal was relaxed beforehand in r²SCAN+rVV10 in VASP. The learned potential PET-MAD ranked its faces and endings, and with D3 chose the arrangement, and but for magnetic metals and some other magnets set the film's thinning and inner displacements and each slab's far face, which DFT holds as they are. On earlier builds of our DFT code (PAW, 480 eV, dipole correction), r²SCAN+rVV10 first relaxed up to 6 Å on each side of the interface, and the same atoms of each slab alone, for up to three pairs of endings. The reported pair is the one that then had the highest work of separation less the cost of its two cuts, which is the potential's less what the bare slabs gain in DFT. The (001) of TaP is cut with its metal outermost. Wherever its bare slab's outer plane isn't yet wholly of P, the method starts that slab again with its outer bilayer slid and turned over, so that each Ta lies over an atom of P in the next bilayer, and each P over one of Ta. The film is then joined to the substrate again. PET-MAD, with D3, tries 48 placings of the two relaxed slabs as rigid bodies, and r²SCAN+rVV10 relaxes the best. That cell ends 0.68 J/m² below the first, so it's reported, and its positions from the learned potential are that placing's. In the reported joined cell, TaP's outer plane is wholly of P. The other bare slab is the search's own, and may not be its lowest.", "check_against_measurements": {"summary": "The works were compared with published values for 30 pairs. The 6 pairs of solid elements, whose values rest on estimated surface energies, were 0.27 J/m² off (root mean square), but the 24 of a metal on a carbide, nitride or boride, mostly measured as liquid drops and then raised by 28% (the median by which the solid metals' calculated surface energies exceed their liquids' measured surface tensions), were 1.3 J/m² too high on average, and their differences hardly beat predicting none (1.15 against 1.26 J/m²). The work functions of 41 faces, nearly all of elements, were 0.31 eV off, and 0.11 eV too low on average. Works between other compounds, and the distance, are unchecked. About a fifth of the library was added after this comparison: most of its magnets, ordered alloys and semimetals, every crystal of over 24 atoms, and those with Pr, Nd or a noble gas.", "properties": {"work of separation": {"bar": "missed, with an error in a change of 1.18 J/m², against a bar of 0.45 and 1.44 for predicting no change", "least_change_taken_as_resolved": "1.45 J/m²"}, "contact potential": {"bar": "missed, with an error in a change of 0.41 eV, against a bar of 0.30 and 0.82 for predicting no change", "least_change_taken_as_resolved": "0.45 eV"}}}, "warnings": ["Nothing tests how far the two crystals would react in time, or whether this interface could be grown. Other faces, endings or oxygen contents can give very different values."], "caution": "Some of these results are doubtful; see the notes after them.", "substrate": {"formula": "TaP", "space_group": "I4_1md", "lattice_lengths_A": [3.318, 3.318, 11.35], "face": "(001)", "cells_in_the_ending": 1, "outer_planes_before_relaxing": "Ta, P at 0.9 Å, Ta at 2.8 Å", "on_the_relaxed_bare_face": "each element's outermost atom lies at a depth of 0.0 Å for P and 0.9 Å for Ta", "bare_work_function_eV": 4.43}, "film": {"formula": "TbMg", "space_group": "Pm-3m", "lattice_lengths_A": [3.788, 3.788, 3.788], "face": "(100)", "cells_in_the_ending": 1, "outer_planes_before_relaxing": "Tb, Mg at 1.9 Å", "on_the_relaxed_bare_face": "each element's outermost atom lies at a depth of 0.0 Å for Tb and 1.9 Å for Mg", "note": "The lattice lengths are the unstrained crystal's, and the bare levels the strained film's.", "bare_work_function_eV": 2.9}, "fit": "4 cells of TbMg(100) on 5 of TaP(001), with [001] along [2-10], in 55.0 Å² and 82 atoms; the film is strained by −2.1% and −2.1% in the plane and +2.8% along its normal", "values": {"work_of_separation_J_per_m2": 2.58, "shortest_distance_across_A": 2.6, "contact_potential_eV": -1.53}, "standard_errors": {}, "definitions": {"work_of_separation_J_per_m2": "The energy to part the interface into two relaxed slabs, with the film still strained.", "shortest_distance_across_A": "The shortest distance between an atom of the substrate and one of the film.", "contact_potential_eV": "The film's work function less the substrate's, on the bare faces that join."}, "search": ["the learned potential PET-MAD, with D3's dispersion, relaxed 32 placings of 2 pairs of endings, and has a work of separation of 3.54 J/m² for the first joined cell, against its own bare slabs", "TaP ends, before relaxing and in one cell of its face, in Ta, P at 0.9 Å, Ta at 2.8 Å", "TbMg ends, before relaxing and in one cell of its face, in Tb, Mg at 1.9 Å", "the potential has no spin, and was given Y in place of Tb"], "other_endings": ["ranked 0.55 J/m² behind, before the first pair was started again, was the pair with TbMg ending in Mg, Tb at 1.9 Å", "only the first pair of endings was started again, so the others' values aren't given"], "bonding": "shortest distance across 2.60 Å (Tb–P, the film's atom first); contacts within 1.17 times their covalent radii and 0.7 Å of both atoms' shortest: Tb–P 16.4 per nm² at 2.60–2.99 Å, Tb–Ta 1.8 per nm² at 3.00 Å", "structure": {"cell_A": [[3.318, 6.635, 0.0], [-6.635, 3.318, 0.0], [0.0, 0.0, 43.2]], "symbols": "P Ta P Ta P Ta P Ta P Ta P Ta P Ta P Ta P Ta P Ta P Ta P Ta P Ta P Ta P Ta P Ta P Ta P Ta P Ta P Ta P Ta P Ta P Ta P Ta P Ta Mg Tb Mg Tb Mg Tb Mg Tb Mg Tb Mg Tb Mg Tb Mg Tb Mg Tb Mg Tb Mg Tb Mg Tb Mg Tb Mg Tb Mg Tb Mg Tb", "substrate_atoms": 50, "positions_from_the_learned_potential_A": [[-1.66, 4.96, 7.54], [-3.31, 3.3, 8.45], [-3.32, 4.97, 10.39], [-1.66, 3.31, 11.36], [-3.32, 3.32, 13.24], [-1.66, 4.98, 14.18], [-1.66, 3.32, 16.05], [-3.32, 4.98, 16.92], [0.0, 4.98, 19.66], [-4.98, 6.63, 18.77], [-1.66, 8.28, 7.54], [-3.31, 6.62, 8.45], [-3.32, 8.28, 10.39], [-1.66, 6.63, 11.36], [-3.32, 6.64, 13.24], [-1.66, 8.29, 14.18], [-1.66, 6.64, 16.05], [-3.32, 8.29, 16.92], [0.0, 8.29, 19.66], [-1.66, 3.32, 18.77], [-4.97, 4.96, 7.54], [-3.31, 9.94, 8.45], [0.0, 1.65, 10.39], [-4.98, 3.31, 11.36], [0.0, 0.0, 13.24], [-4.98, 4.98, 14.18], [-4.98, 3.32, 16.05], [0.0, 1.66, 16.92], [0.0, 1.66, 19.66], [-1.66, 6.63, 18.77], [1.66, 4.96, 7.54], [0.01, 3.3, 8.45], [0.0, 4.97, 10.39], [-4.98, 6.63, 11.36], [0.0, 3.32, 13.24], [1.66, 4.98, 14.18], [-4.98, 6.64, 16.05], [0.0, 4.98, 16.92], [-3.32, 4.98, 19.66], [1.66, 6.63, 18.77], [-1.66, 1.65, 7.54], [0.01, 6.62, 8.45], [0.0, 8.28, 10.39], [1.66, 6.63, 11.36], [0.0, 6.64, 13.24], [-1.66, 1.66, 14.18], [1.66, 6.64, 16.05], [-3.32, 1.66, 16.92], [-3.32, 8.29, 19.66], [-4.98, 3.32, 18.77], [-2.53, 7.51, 35.66], [1.62, 3.37, 33.65], [-2.53, 7.52, 31.68], [1.62, 3.37, 29.75], [-2.53, 7.52, 27.8], [1.62, 3.37, 25.85], [-2.53, 7.52, 23.9], [1.62, 3.37, 22.05], [-4.19, 4.2, 35.66], [-0.04, 0.05, 33.65], [-4.19, 4.2, 31.68], [-0.04, 0.05, 29.75], [-4.19, 4.2, 27.8], [-0.04, 0.05, 25.85], [-4.19, 4.2, 23.9], [-0.04, 0.05, 22.05], [0.79, 5.86, 35.66], [-1.7, 5.03, 33.65], [0.79, 5.86, 31.68], [-1.7, 5.03, 29.75], [0.79, 5.86, 27.8], [-1.7, 5.03, 25.85], [0.79, 5.86, 23.9], [-1.7, 5.03, 22.05], [-0.87, 2.54, 35.66], [-3.36, 1.71, 33.65], [-0.87, 2.54, 31.68], [-3.36, 1.71, 29.75], [-0.87, 2.54, 27.8], [-3.36, 1.71, 25.85], [-0.87, 2.54, 23.9], [-3.36, 1.71, 22.05]], "relaxed_positions_A": [[-1.66, 4.96, 7.54], [-3.31, 3.3, 8.45], [-3.32, 4.97, 10.39], [-1.66, 3.31, 11.36], [-3.32, 3.32, 13.24], [-1.66, 4.98, 14.18], [-1.65, 3.31, 16.06], [-3.31, 4.97, 16.93], [0.04, 4.95, 19.74], [-4.97, 6.64, 18.63], [-1.66, 8.28, 7.54], [-3.31, 6.62, 8.45], [-3.32, 8.28, 10.39], [-1.66, 6.63, 11.36], [-3.32, 6.64, 13.24], [-1.66, 8.29, 14.18], [-1.66, 6.64, 16.06], [-3.32, 8.3, 16.94], [0.0, 8.29, 19.5], [-1.65, 3.33, 18.8], [-4.97, 4.96, 7.54], [-3.31, 9.94, 8.45], [0.0, 1.65, 10.39], [-4.98, 3.31, 11.36], [0.0, 0.0, 13.24], [-4.98, 4.98, 14.18], [-4.97, 3.32, 16.06], [-0.0, 1.65, 16.94], [0.03, 1.7, 19.73], [-1.67, 6.62, 18.8], [1.66, 4.96, 7.54], [0.01, 3.3, 8.45], [0.0, 4.97, 10.39], [-4.98, 6.63, 11.36], [0.0, 3.32, 13.24], [1.66, 4.98, 14.18], [-4.98, 6.64, 16.03], [-0.01, 4.98, 16.93], [-3.37, 5.0, 19.75], [1.67, 6.64, 18.8], [-1.66, 1.65, 7.54], [0.01, 6.62, 8.45], [0.0, 8.28, 10.39], [1.66, 6.63, 11.36], [0.0, 6.64, 13.24], [-1.66, 1.66, 14.18], [1.65, 6.64, 16.06], [-3.32, 1.66, 16.91], [-3.34, 8.25, 19.75], [-4.99, 3.31, 18.8], [-2.53, 7.5, 35.59], [1.62, 3.35, 33.58], [-2.53, 7.5, 31.62], [1.62, 3.35, 29.68], [-2.53, 7.5, 27.73], [1.61, 3.36, 25.86], [-2.63, 7.47, 23.9], [1.63, 3.33, 21.63], [-4.19, 4.18, 35.59], [-0.04, 0.03, 33.58], [-4.19, 4.18, 31.62], [-0.04, 0.04, 29.68], [-4.19, 4.18, 27.73], [-0.04, 0.04, 25.84], [-4.22, 4.29, 23.9], [-0.06, 0.04, 21.91], [0.79, 5.84, 35.59], [-1.7, 5.01, 33.58], [0.79, 5.84, 31.62], [-1.7, 5.01, 29.68], [0.79, 5.84, 27.73], [-1.7, 5.01, 25.83], [0.83, 5.75, 23.9], [-1.67, 5.01, 21.94], [-0.87, 2.52, 35.59], [-3.36, 1.69, 33.58], [-0.87, 2.52, 31.62], [-3.36, 1.7, 29.68], [-0.87, 2.52, 27.73], [-3.36, 1.69, 25.76], [-0.77, 2.55, 23.89], [-3.39, 1.71, 22.1]], "largest_force_eV_per_A": 0.056}, "notes_on_the_results": {"warnings": ["TaP has few states at its Fermi level, which its faces, strain or doping can therefore move, and it's calculated without spin–orbit coupling.", "The joined cell has rearranged, moving an atom of Ta in TaP by 2.1 Å, and another search could end elsewhere.", "Alone, the slab of TaP has rearranged, moving an atom of Ta by 2.0 Å, much as in the joined cell. Its bare levels are that slab's, and the work is measured against it.", "The 4f electrons of Tb are held in the core, as for a trivalent atom. The earlier builds, which ran the first relaxations and any first HSE06 run, had pslibrary's PAW files with an added f projector that was set by agreement with VASP.", "The new slab is one more start, and not a search of the face's reconstructions, and the second joined cell is one more placing. A lower joined cell would have a higher work, and could have another line-up and dipole. The comparison with measurements had each search's own bare slabs and joined cell, so it doesn't test a work that is found this way.", "The pairs of endings were ranked before this one was started again, and another could come first if it were too. The standard errors don't allow for that, or for a tie between endings."]}, "run_times": ["structure search with the learned potential PET-MAD and D3 (82 atoms): 132 s on 16 vCPUs (AMD EPYC).", "r²SCAN+rVV10 relaxation of a slab in our DFT code, 5 runs (32 to 82 atoms): 19 to 179 s each on 16 vCPUs (AMD EPYC, Intel Xeon).", "r²SCAN+rVV10 single point of a slab in our DFT code, 2 runs (82 atoms): 212 to 260 s each on 60 vCPUs (AMD EPYC, Intel Xeon).", "r²SCAN+rVV10 single point of a slab in our DFT code, 3 runs (32 to 50 atoms): 51 to 147 s each on 16 vCPUs (AMD EPYC, Intel Xeon).", "r²SCAN+rVV10 single point of a slab in our DFT code, 4 runs (50 to 82 atoms): 75 to 298 s each on 16 vCPUs (AMD EPYC, Intel Xeon).", "r²SCAN+rVV10 single point of a slab in our DFT code (32 atoms): 52 s on 8 vCPUs (AMD EPYC).", "r²SCAN+rVV10 relaxation of a slab in our DFT code, 2 runs (50 to 82 atoms): 67 to 151 s each on 8 vCPUs (AMD EPYC).", "search of a film's placings with the learned potential PET-MAD and D3 (82 atoms): 35 s on 16 vCPUs (Intel Xeon)."]}